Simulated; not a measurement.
{"formula": "LiMnTiO4", "space_group": "C2/c", "property": "magnetic ground state among collinear orders", "method": {"name": "r²SCAN+U (U = 1.7 eV on Mn and 1.4 eV on Ti)", "program": "dft", "known_error": "On oxides and halides with a U in our tests, it told rightly whether a magnet has a net moment or is an antiferromagnet in 158 of 184, missed measured ordered moments by 0.3 μB on average, and gave an order to 10 of 11 that really have none. Its competing phases and elements may have used any of our builds. Put on one zero, their energies agreed within 0.13 meV per atom in nine of ten, but about one magnetic run in fifty ended in another state."}, "notes": ["The moments are spins alone, and a site's is that within a sphere whose radius is about 0.4 of its atom's shortest bond.", "A label such as O1 counts that element's sites, in the structure's order.", "In our tests on oxides, the gap in r²SCAN with a U missed measured ones by 0.5 eV on average, and was about as often too wide as too narrow.", "With a U, an order of the d orbitals can distort a crystal far more than it really does."], "caution": "Some of these results are doubtful; see the notes after them.", "structure": {"cell": {"a": 8.198, "b": 8.232, "c": 5.969, "beta": 132.54}, "sites": [["Li", "4e", 0, 0.3744, 0.25], ["Mn", "4c", 0.25, 0.25, 0], ["Ti", "4a", 0, 0, 0], ["O", "8f", 0.0186, 0.2338, 0.002], ["O", "8f", 0.2189, 0.0113, 0.9567]], "relaxed_in": "r²SCAN+U (U = 1.7 eV on Mn and 1.4 eV on Ti)", "starting_structure": "a calculated one from the Materials Project"}, "values": {"magnetic_order": "antiferromagnetic", "kind_of_order_is_decided_in_this_method": true, "net_moment_μB_per_formula_unit": 0.0, "site_moments_μB": {"Mn": [3.31, -3.31], "O1": [0.05, -0.05]}, "list_of_orders_from_another_structure_or_filling": [{"order": "parallel spins", "energy_meV_per_magnetic_atom": 0}, {"order": "spins opposed in none of the Mn–Mn pairs at 3.04 Å, half at 5.04 Å and all at 6.01 Å", "energy_meV_per_magnetic_atom": 0.8}, {"order": "spins opposed in none of the Mn–Mn pairs at 3.04 Å, all at 5.04 Å and none at 6.01 Å", "energy_meV_per_magnetic_atom": 2.7}, {"order": "spins opposed in half of the Mn–Mn pairs at 3.04 Å, half at 5.04 Å and none at 6.01 Å", "energy_meV_per_magnetic_atom": 9.6}, {"order": "the ground state's order (spins opposed in all of the Mn–Mn pairs at 3.04 Å, all at 5.04 Å and none at 6.01 Å)", "energy_meV_per_magnetic_atom": 21}]}, "ground_state": {"method": "r²SCAN+U", "program": "dft", "energy_above_hull_meV_per_atom": 27}, "notes_on_the_results": {"notes": ["By their coarse meshes of k-points, the list's energies can be several meV off.", "The runs in the list of orders had another structure, spin state or filling of the orbitals than the ground state, so their energies don't measure the coupling of its spins.", "With no atom moved, an order that alternates from cell to cell lies 1.4 meV per Mn lower than the order that the search found.", "The crystal's relaxation began in space group Imma with 14 atoms in the primitive cell, and didn't keep that symmetry.", "Spins are opposed in all of the Mn–Mn pairs at 3.03 Å. The spins form alternating (110) layers, 2.4 Å apart.", "This is the lowest state found from ten collinear starts. The list's distances and energies, per Mn, are from rougher runs with fewer k-points, on the structure to which parallel spins first relaxed. With the two compared states relaxed and with the full k-points, this state lies 14.2 meV per Mn below parallel spins. The list leaves out further states, from +9.9 up.", "This order ends lower than in the list, after a relaxation that strains the crystal by up to 4.2% and shifts atoms by up to 0.11 Å.", "Parallel spins gain 103 meV per Mn by a distortion that changes the crystal's symmetry, to which an opposed order led, and the comparison allows for that.", "The electrons with a U may settle in several states, and this is the lowest that a search found in this cell. The orbitals with a U have less symmetry than the starting structure, and the atoms were free to follow."]}}